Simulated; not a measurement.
{"film": "amorphous MgAl₂O₄", "gas": "Ar", "method": "Plane-wave PAW DFT in VASP 6.6.1, at Γ, in fixed periodic cells with one neutral molecule or atom of the gas. The learned potential PET-MAD-S 1.6, with D3, proposed the sites and paths, and chose the optimiser's steps. Any structure here was then relaxed on r²SCAN+rVV10's own forces, with a cutoff of 400 eV and VASP's standard PAW datasets for most non-metals. Those settings also gave the vibrations, and leave multiple bonds such as N₂'s about 1% too long. Energies are single points at those structures, with more accurate datasets and a cutoff of 600 eV, in r²SCAN+rVV10, rev-vdW-DF2, PBE0-D3(BJ) and r²SCAN. The last lacks long-range dispersion, and any of them may prefer another site or path than the first's. Spin is assumed to be absent. Energies have no zero-point or thermal term, unless they say so.", "cells": "The film is modelled by 6 periodic cells, with no surface, which were chosen from 8 for a low energy and a wide gap. First the learned potential PET-MAD-S 1.6 quenched them from the melt at a median of about 60 K/ps, with springs to keep hot anions from pairing. r²SCAN, in an earlier build of our DFT code, then aged each by keeping whichever of over 100 local disturbances lowered it, and r²SCAN+rVV10 relaxed it to zero stress. This case tried 5 of them, with their atoms relaxed again in VASP.", "check_against_measurements": "This case has no verdict of its own. r²SCAN+rVV10's medians, with zero-point energy, were compared with measurements by marks that were set beforehand. For He, Ne, H₂, O₂, Ar and N₂ in plain, melt-quenched amorphous SiO₂ they're 0.07 eV from silica glass's heats of solution on average, and five bind too strongly. That passes the mark of 0.1 eV, but is 64% of their mean size, so it shows little more than that they're small. SiO₂ of ordinary density that was built by bond switching does the same.", "known_errors": "These are in r²SCAN+rVV10, with percentages of the values' mean size. A case's cells scatter by 0.12 eV (33%) on average, as a standard deviation, so a median of five is itself rough. In cells of 22 films, nearly all of light elements, eight k-points, relaxing at the final settings, or single points in a second code (our DFT code) each moved the value by at most 0.006 eV (under 2%) on average, as did eight copies of the cell with one molecule, in the learned potential. A harder search from another seed found a site more than 0.05 eV lower in 1 of 30 cells, by 0.38 eV (57% of that one).", "film_alone": {"atoms_in_a_cell": {"Al": 30, "Mg": 15, "O": 60}, "density_g_per_cm3": 3.1, "median_gap_at_Γ_eV": {"r²SCAN+rVV10": 3.99, "rev-vdW-DF2": 3.42, "PBE0-D3(BJ)": 5.84, "r²SCAN": 4.06}}, "definitions": "A cell's energy of solution is that of moving one molecule or atom from the vacuum to the lowest site found in that cell, and is negative where it binds. The gas has to stay whole, with no new covalent bond, though it may bind to a metal's ion, and H₂O, NH₃, HF and H₂ to any cation. The potential relaxed it from dozens of starts in each cell, and r²SCAN+rVV10 from the lowest few of those. A real film also has rare sites that cells so small lack, which could hold the first of a gas more tightly. The gas's vibrations are harmonic, with the film held. One whose force constant is negative or under 0.05 eV/Å² is listed as soft, and is raised to that wherever it's used. The film's strain energy is that of its atoms as they stand, with the gas taken away, minus the relaxed film's. Two of the film's atoms count as bonded up to 0.33 Å beyond their covalent radii's sum, but not a metal to a metal, Si or Ge, nor two cations that only share an edge. A bond is listed as broken or made only if their distance also changes by more than 0.5 Å.", "cells_with_a_value": 5, "median_energy_of_solution_eV": {"r²SCAN+rVV10": 1.39, "rev-vdW-DF2": 1.52, "PBE0-D3(BJ)": 1.39, "r²SCAN": 1.68}, "methods_with_dispersion_agree": {"on_the_sign": true, "spread_eV": 0.13, "as_a_percent_of_r²SCAN+rVV10's": 9}, "r²SCAN+rVV10's_median_with_the_gas's_zero-point_energy_eV": 1.42, "by_cell": {"cell 1": {"energy_above_the_free_gas_eV": {"r²SCAN+rVV10": 1.79, "rev-vdW-DF2": 1.91, "PBE0-D3(BJ)": 1.78, "r²SCAN": 2.09}, "r²SCAN+rVV10": {"zero-point_energy_above_the_free_gas's_eV": 0.04, "gas's_wavenumbers_per_cm": [160, 220, 270], "nearest_contacts_Å": "Ar···Al 2.56, Ar···Al 2.65, Ar···O 2.69, Ar···O 2.70, Ar···O 2.72, Ar···O 2.79", "gas's_Bader_charge": -0.09, "from_its_centre_to_the_untouched_film's_nearest_atom_Å": 2.45, "film's_largest_move_Å": "O 0.23", "film's_strain_energy_eV": 0.31, "film's_bonds_changed": "none", "film's_atoms_within_4_Å_of_that_centre": "Al -2.43 0.79 -0.02; Al 2.41 -0.99 0.51; O 1.70 -1.88 -0.91; O -1.75 0.63 -1.97; O 1.51 -1.06 1.99; O -1.84 0.84 1.91; O 0.88 1.89 1.89; O -1.12 -2.20 -1.46; O -2.66 -1.00 0.43; Al 1.88 2.17 0.39; Al -0.99 -0.86 -2.60; O 1.22 2.39 -1.18; O -1.67 2.43 0.08; O 2.86 0.71 0.22; Al 0.22 -2.91 -0.60; Mg -0.37 2.07 -2.18; Mg 0.14 0.17 3.03; O 0.70 -0.55 -3.07; Al -0.95 2.53 1.80; O -0.47 -3.10 1.03; O -0.96 -1.50 3.06; Al -2.57 -0.84 2.33; Al 0.61 -2.64 2.57; Al 2.42 -1.15 -2.63; Al -2.80 -2.52 -0.56"}}, "cell 2": {"energy_above_the_free_gas_eV": {"r²SCAN+rVV10": 0.53, "rev-vdW-DF2": 0.64, "PBE0-D3(BJ)": 0.57, "r²SCAN": 0.83}, "r²SCAN+rVV10": {"zero-point_energy_above_the_free_gas's_eV": 0.03, "gas's_wavenumbers_per_cm": [140, 150, 190], "nearest_contacts_Å": "Ar···O 2.78, Ar···O 2.88, Ar···O 2.88, Ar···O 2.92, Ar···O 2.93, Ar···Mg 3.02", "gas's_Bader_charge": -0.04, "from_its_centre_to_the_untouched_film's_nearest_atom_Å": 2.61, "film's_largest_move_Å": "O 0.19", "film's_strain_energy_eV": 0.13, "film's_bonds_changed": "none", "film's_atoms_within_4_Å_of_that_centre": "O 0.16 1.26 2.47; O -1.06 0.62 -2.61; O 1.76 2.28 -0.08; O 0.22 -2.11 -2.01; O 1.00 -2.59 0.94; Mg -2.97 -0.50 0.08; O -2.65 1.43 -0.20; O -2.29 -0.89 1.89; Mg 2.03 1.62 1.74; Al -1.18 0.18 2.89; Al -1.08 -1.14 -2.71; O 2.82 -1.24 -0.72; O 1.65 0.76 -2.62; Al 2.51 -1.74 1.02; O -2.43 -1.50 -1.52; Al 0.61 -3.16 -0.68; Al -2.35 1.56 -1.91; Mg 1.95 -1.24 -2.54; O 3.26 -0.01 1.36; Al 2.50 1.89 -1.65; O -0.23 -1.21 3.61; Al 0.34 1.03 -3.77; O -2.17 2.39 2.32; Al -0.44 3.01 2.59"}}, "cell 3": {"energy_above_the_free_gas_eV": {"r²SCAN+rVV10": 1.97, "rev-vdW-DF2": 2.09, "PBE0-D3(BJ)": 1.97, "r²SCAN": 2.27}, "r²SCAN+rVV10": {"zero-point_energy_above_the_free_gas's_eV": 0.04, "gas's_wavenumbers_per_cm": [130, 230, 260], "nearest_contacts_Å": "Ar···O 2.59, Ar···O 2.63, Ar···O 2.70, Ar···Mg 2.71, Ar···Al 2.74, Ar···Al 2.81", "gas's_Bader_charge": -0.07, "from_its_centre_to_the_untouched_film's_nearest_atom_Å": 2.15, "film's_largest_move_Å": "O 0.58", "film's_strain_energy_eV": 0.67, "film's_bonds_changed": {"broken": {"Al–O": 1}, "made": {"Al–O": 1}}, "film's_atoms_within_4_Å_of_that_centre": "O -1.62 -0.45 -1.97; O 1.71 -1.54 -1.28; O -0.57 -0.21 2.63; Mg 2.62 -0.62 0.30; Al -2.47 0.75 -0.93; Al 1.21 0.00 2.54; O 2.24 0.96 1.47; O -0.50 2.37 1.55; O 0.98 2.55 -0.99; O -2.73 0.72 0.89; O 1.73 -1.53 1.84; Al -1.59 1.20 2.20; Al -0.12 -0.70 -2.95; O 0.52 1.07 -2.87; O -1.70 2.38 -1.09; Mg 1.39 2.63 0.97; Al 0.70 -2.94 -1.30; O -0.59 -3.25 -0.12; O 3.14 0.56 -1.53; Al -0.42 2.60 -2.39; Al -1.34 3.34 0.37; Al 2.20 1.94 -2.23; Al -1.58 -1.70 2.90; Al -2.36 -2.96 0.15; O -2.65 -2.20 1.64; O -0.18 -2.66 -2.84"}}, "cell 4": {"energy_above_the_free_gas_eV": {"r²SCAN+rVV10": 1.39, "rev-vdW-DF2": 1.52, "PBE0-D3(BJ)": 1.39, "r²SCAN": 1.68}, "r²SCAN+rVV10": {"zero-point_energy_above_the_free_gas's_eV": 0.03, "gas's_wavenumbers_per_cm": [110, 200, 250], "nearest_contacts_Å": "Ar···O 2.67, Ar···O 2.69, Ar···Mg 2.70, Ar···O 2.70, Ar···O 2.78, Ar···O 2.79", "gas's_Bader_charge": -0.06, "from_its_centre_to_the_untouched_film's_nearest_atom_Å": 2.42, "film's_largest_move_Å": "O 0.56", "film's_strain_energy_eV": 0.38, "film's_bonds_changed": {"broken": {"Al–O": 1}}, "film's_atoms_within_4_Å_of_that_centre": "O -1.10 0.84 2.29; O -1.03 2.47 0.27; Mg -2.15 -1.57 -0.46; O 2.29 1.39 -0.29; O -0.48 -2.72 0.30; O 1.53 -1.63 -1.67; Al 1.20 -2.54 -0.18; Al -2.37 1.34 0.91; Al 2.68 -0.34 -0.97; O 2.48 -1.48 0.58; O -2.94 0.27 -0.45; Al -0.42 2.68 -1.34; O 0.51 1.75 -2.55; O -1.59 -1.52 -2.32; Al -1.29 -0.76 2.91; O -2.27 -1.70 1.76; Mg 0.22 -1.31 -3.13; Al 2.12 2.23 -1.91; O 2.87 0.67 -2.52; Mg -2.97 1.13 -2.24; Al 3.04 2.27 1.05"}}, "cell 5": {"energy_above_the_free_gas_eV": {"r²SCAN+rVV10": 0.7, "rev-vdW-DF2": 0.82, "PBE0-D3(BJ)": 0.75, "r²SCAN": 0.99}, "r²SCAN+rVV10": {"zero-point_energy_above_the_free_gas's_eV": 0.03, "gas's_wavenumbers_per_cm": [120, 170, 220], "nearest_contacts_Å": "Ar···Mg 2.55, Ar···O 2.66, Ar···O 2.76, Ar···O 2.87, Ar···Al 2.95, Ar···O 2.95", "gas's_Bader_charge": -0.04, "from_its_centre_to_the_untouched_film's_nearest_atom_Å": 2.36, "film's_largest_move_Å": "O 0.31", "film's_strain_energy_eV": 0.26, "film's_bonds_changed": {"broken": {"Mg–O": 1}, "made": {"Al–O": 1}}, "film's_atoms_within_4_Å_of_that_centre": "Mg 1.69 -0.86 -1.71; O -0.70 -2.07 -1.52; O 0.74 2.66 -0.07; O 1.02 1.37 2.31; Al -1.06 2.75 -0.19; O -2.90 -0.54 0.04; O 1.98 -2.20 -0.33; O 1.24 -1.41 2.34; O -1.70 2.11 1.31; O -1.65 -0.24 2.52; Al -2.79 0.66 1.34; O 2.70 0.86 -1.46; Al -2.41 -1.90 -0.96; Al 2.13 0.10 2.53; Al 1.48 -2.81 1.22; O -2.20 2.26 -1.51; Al 2.30 2.49 -0.98; Mg -0.57 1.15 3.37; Al 1.78 2.76 1.58; O -1.36 0.06 -3.48; O 1.54 -0.31 -3.64"}}}, "run_times": ["r²SCAN+rVV10 relaxation and vibrations of the free gas, in VASP (1 atoms): 98 s on 16 vCPUs (Intel Xeon).", "single points in r²SCAN+rVV10, then rev-vdW-DF2, then r²SCAN, then PBE0-D3(BJ), in VASP, 16 runs (1 to 106 atoms): 177 to 1,416 s each on 16 vCPUs (AMD EPYC, Intel Xeon).", "r²SCAN+rVV10 relaxation of the film alone, in VASP, 12 runs (105 atoms): 123 to 596 s each on 16 vCPUs (AMD EPYC, Intel Xeon).", "the search for sites and paths with the learned potential PET-MAD-S 1.6, 5 runs (106 atoms): 5,918 to 11,630 s each on 16 vCPUs (AMD EPYC, Intel Xeon).", "r²SCAN+rVV10 relaxation of the gas at a site, in VASP, 10 runs (106 atoms): 140 to 230 s each on 16 vCPUs (AMD EPYC, Intel Xeon).", "r²SCAN+rVV10 search for the saddle at a top, in VASP, 50 runs (106 atoms): 272 to 2,545 s each on 16 vCPUs (AMD EPYC, Intel Xeon).", "r²SCAN+rVV10 relaxations from both sides of the highest top, in VASP, 5 runs (106 atoms): 852 to 1,302 s each on 16 vCPUs (AMD EPYC).", "single points in r²SCAN+rVV10, in VASP, 10 runs (105 atoms): 159 to 617 s each on 16 vCPUs (AMD EPYC, Intel Xeon).", "r²SCAN+rVV10 vibrations of the gas in the held film, in VASP, 10 runs (106 atoms): 273 to 959 s each on 16 vCPUs (AMD EPYC, Intel Xeon)."]}